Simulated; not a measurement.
{"formula": "SrV7O12", "space_group": "C2/m", "property": "orbital make-up of the electronic states", "method": {"name": "r²SCAN+U (U = 1 eV on V), with Löwdin's projections of the states", "program": "our DFT code", "known_error": "In our tests on eleven compounds of Cr to Ni, VASP's U, which acts on other orbitals than our DFT code's, gave the d states 1 to 9 points more of the valence edge, in one made the lowest empty state another band's, and moved the d states' centre up by up to 0.4 eV and the anion's p down by up to 0.6 in the five where those were compared, while another choice of orbitals often changes a share by 10 to 60% of itself."}, "notes": ["Our DFT code projects the states on free atoms' orbitals, made orthogonal by Löwdin's method, and our own script averages over energy, so counts and shares are approximate.", "A shell's centre is the mean energy of the middle 80% of its filled states, over all its element's atoms, and its marks are the means around their 10% and 90% points. Its count includes its share of the bonds, so a formally empty shell has one too.", "What a shell has below the lowest energy that is counted, as in the 2s bands of N, O and F, is left out, so its count can be short.", "Energies are from the Fermi level, and states are counted down to −12 eV. A shell may have gaps between its marks, so its centre is a mean and needn't be a level. Weight in a distant band can pull a mark far out, and the centre too.", "The U lowers the filled states of the shell that it acts on and raises the empty ones, so these figures depend on its size.", "Densities of states are of both spins, and are converged to about 5%, except beside narrow peaks and in dips. Those at the Fermi level are averaged over about 0.1 eV, so beside a steep edge they take in its tail.", "The rest of the states lies in shells that aren't named, such as most elements' outer s, or in no orbital, as between the atoms. Most metals' empty p shells aren't projected on, so their neighbours' counts and shares take in part of that weight.", "The empty d shell of Sr is projected on for the shares, and not for the counts.", "The d shell of Sr is wide enough to take in part of the neighbours' states, so its weight at the Fermi level can be too high.", "The remaining notes are on the crystal's structure and ground state.", "r²SCAN+U can choose the wrong magnetic order, or give one to a crystal that really has none.", "With a U, an order of the d orbitals can distort a crystal far more than it really does."], "caution": "The crystal's structure or ground state is in some doubt; see the notes after the results.", "values": {"filled_shells": {"V 3d": {"electrons_per_atom": 3.1, "centre_eV": -2.97, "lower_mark_eV": -6.3, "upper_mark_eV": -0.4}, "O 2p": {"electrons_per_atom": 5.0, "centre_eV": -4.65, "lower_mark_eV": -6.5, "upper_mark_eV": -2.8}}, "states_at_the_fermi_level_per_eV_per_atom": 0.17, "mean_states_per_eV_per_atom_in_ranges_from_the_fermi_level": {"−1.5 to 0 eV": 0.42, "−0.3 to 0 eV": 0.25, "0 to 0.3 eV": 0.14, "0 to 1.5 eV": 0.24}, "shares_at_the_fermi_level_percent": {"V 3d": 76, "O 2p": 22, "the rest": 2}, "states_at_the_fermi_level_per_eV_per_atom_of_its_element": {"Sr 4d": 0.014, "V 3d": 0.37, "O 2p": 0.062}}, "structure": {"cell": {"a": 10.556, "b": 7.486, "c": 7.453, "beta": 134.84}, "sites": [["Sr", "2a", 0, 0, 0], ["V", "2b", 0, 0.5, 0], ["V", "2c", 0, 0, 0.5], ["V", "2d", 0, 0.5, 0.5], ["V", "4e", 0.25, 0.25, 0], ["V", "4f", 0.25, 0.25, 0.5], ["O", "4i", 0.1804, 0, 0.4893], ["O", "4i", 0.1872, 0, 0.8748], ["O", "8j", 0.0079, 0.3111, 0.191], ["O", "8j", 0.1895, 0.3171, 0.6917]], "relaxed_in": "r²SCAN+U (U = 1 eV on V)", "starting_structure": "a guess, made by putting other elements into another crystal's structure, and relaxing or resizing it with learned potentials"}, "ground_state": {"method": "r²SCAN+U", "program": "our DFT code", "energy_above_hull_meV_per_atom": 107, "magnetic_order": "ferromagnetic"}, "notes_on_the_results": {"notes": ["Within 1.5 eV of the Fermi level the density of states, per eV and atom and averaged over about 0.1 eV, is highest (0.67) at −1.20 eV. It stays above half of that from −1.48 to −0.98 eV. Within 1.5 eV of the Fermi level it is lowest (0.086) at +0.40 eV.", "The remaining notes are on the crystal's structure and ground state.", "The crystal's relaxation began in space group Im-3 with 20 atoms in the primitive cell, and didn't keep that symmetry.", "The electrons with a U may settle in several states, and this is the lowest that a search found in this cell.", "The crystal comes out as a metal with its U, which suits insulators: a U favours moments, and an order of charges or orbitals that would open a gap can be missed."]}, "run_times": {"this_property": ["Our DFT code, r²SCAN+U single point with density of states, 2 runs (20 atoms, 7×7×7 k-mesh, 13×13×13 k-mesh for the density of states, spin-polarised): 2.7 to 3.0 min each on 16 vCPUs (AMD EPYC).", "Of these, the runs added for the analysis of the shells (methods run: r²SCAN+U) used 43 vCPU-minutes.", "Of these, the runs added for the analysis of the Fermi level (methods run: r²SCAN+U) used 48 vCPU-minutes.", "A calculation may also rest on runs that weren't added for it."]}}